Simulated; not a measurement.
{"formula": "BiCd2FeO6", "space_group": "P2_1/c", "property": "magnetic ground state among collinear orders", "method": {"name": "r²SCAN+U (U = 2.5 eV on Fe)", "program": "dft", "known_error": "On oxides and halides with a U in our tests, it told rightly whether a magnet has a net moment or is an antiferromagnet in 158 of 184, missed measured ordered moments by 0.3 μB on average, and gave an order to 10 of 11 that really have none. Its competing phases and elements may have used any of our builds. Put on one zero, their energies agreed within 0.13 meV per atom in nine of ten, but about one magnetic run in fifty ended in another state."}, "notes": ["The moments are spins alone, and a site's is that within a sphere whose radius is about 0.4 of its atom's shortest bond.", "A label such as O1 counts that element's sites, in the structure's order.", "The values with spin–orbit coupling rest on a further run, with no atom moved and the spins started along c. All the others leave it out.", "In our tests on oxides, the gap in r²SCAN with a U missed measured ones by 0.5 eV on average, and was about as often too wide as too narrow."], "caution": "Some of these results are doubtful; see the notes after them.", "structure": {"cell": {"a": 5.47, "b": 5.593, "c": 9.588, "beta": 124.26}, "sites": [["Bi", "2a", 0, 0, 0], ["Cd", "4e", 0.2659, 0.0485, 0.7523], ["Fe", "2d", 0.5, 0, 0.5], ["O", "4e", 0.1397, 0.0517, 0.2546], ["O", "4e", 0.2631, 0.6927, 0.0618], ["O", "4e", 0.3724, 0.2044, 0.0604]], "relaxed_in": "r²SCAN+U (U = 2.5 eV on Fe)", "starting_structure": "a calculated one from the Alexandria database"}, "values": {"magnetic_order": "antiferromagnetic", "kind_of_order_is_decided_in_this_method": true, "net_moment_μB_per_formula_unit": 0.0, "site_moments_μB": {"Fe": [3.98, -3.98], "O1": [0.06, -0.06], "O2": [0.06, -0.06, 0.04, -0.04], "O3": [0.05, -0.05]}, "with_spin_orbit": {"sizes_of_spin_moments_μB": {"Fe": 3.98}}, "without_it_on_the_same_k_points": {"sizes_of_spin_moments_μB": {"Fe": 3.98}}, "list_of_orders": [{"order": "the ground state's order (spins opposed in all of the Fe–Fe pairs at 5.47 Å, half at 5.55 Å and 2/3 at 5.59 Å)", "energy_meV_per_magnetic_atom": -40}, {"order": "spins opposed in none of the Fe–Fe pairs at 5.47 Å, all at 5.55 Å and 2/3 at 5.59 Å", "energy_meV_per_magnetic_atom": -31}, {"order": "spins opposed in none of the Fe–Fe pairs at 5.47 Å, half at 5.55 Å and 2/3 at 5.59 Å", "energy_meV_per_magnetic_atom": -27}, {"order": "spins opposed in all of the Fe–Fe pairs at 5.47 Å, half at 5.55 Å and 1/3 at 5.59 Å", "energy_meV_per_magnetic_atom": -22}, {"order": "parallel spins", "energy_meV_per_magnetic_atom": 0}]}, "ground_state": {"method": "r²SCAN+U", "program": "dft", "energy_above_hull_meV_per_atom": 15}, "notes_on_the_results": {"notes": ["By their coarse meshes of k-points, the list's energies can be several meV off.", "Spins are opposed in all of the Fe–Fe pairs at 5.47 Å and in half at 5.55 Å. The spins form alternating (1 1 −1) layers, 3.9 Å apart.", "This is the lowest state found from nine collinear starts. The list's distances and energies, per Fe, are from rougher runs with fewer k-points, on the structure relaxed from parallel spins. With the two compared states relaxed and with the full k-points, this state lies 41 meV per Fe below parallel spins. The list leaves out further states, from −21 up."]}}